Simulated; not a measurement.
{"material": "amorphous BaCaO₂ on GaN", "family": "amorphous insulators on GaN and silicon carbide", "design": {"channel": "GaN", "host": "Ca", "guest": "Ba", "share": 0.5, "nitrogen": 0}, "what": "one cell of amorphous BaCaO₂", "formula": "Ba25Ca25O50", "method": "Quenched from the melt with the learned potential PET-MAD, which also gave the vibrations, and relaxed with its cell in r²SCAN (our DFT code). The gap with vibrations is from one snapshot, so its difference from the gap at rest is noisy. A gap is at Γ. It passes over one filled level for every 20 anions, and up to as many empty ones that are spread over fewer than ten atoms. Our DFT code is version 0.2.0, and VASP is version 6.6.1, in our patched build r10. PET-MAD gives forces in two ways, as the gradient of its energy and by a quicker direct prediction, which needn't agree with it. This cell was quenched with the gradient, and the glasses in the method's own check against measurements with the direct forces. The optical permittivity is from r²SCAN in VASP.", "check_against_measurements": {"summary": "Barriers for holes were compared with 18 photoemission values from three groups, mostly of simple oxides on GaN. A change of insulator within one group's values was 0.63 eV off, against 1.03 eV for predicting no change, but among the metal oxides alone it was hardly better than predicting no change. Barriers for electrons failed the same check (1.6 eV off, no better than no change), and oxynitrides, the interface's own dipole and the other properties are unchecked.", "properties": {"barrier for holes": {"bar": "missed, with an error in a change of 0.63 eV, where 0.5 was allowed and predicting no change gives 1.03", "least_change_taken_as_resolved": "0.65 eV"}}, "failed": {"barrier for electrons": "an error in a change of 1.63 eV, against a bar of 0.50 and 1.60 for predicting no change"}}, "known_limit": "Against 12 measured cases on GaN and SiC, ten of this method's conduction edges were within about 0.8 eV, as often high as low. MgO's was about 3 eV too low, and that of an oxide of Al and Ti 1.5 eV too high. So a change in the barrier for electrons between insulators was no better than predicting none.", "caveats": ["By our own rule, a cell is partly crystallised if its cations' strongest Bragg peak is over half a perfect crystal's. Glassy ones have 0.15 to 0.4 of it, and some lie between.", "The hybrid's gaps of these glasses can miss those of real films by about 2 eV either way. Silica's is 9.9 eV against a measured 8.9 (Afanas'ev and Stesmans, 2000), and MgO's barriers on GaN are 2.3 eV for holes and 0.1 for electrons, against a measured 1.2 and 2.8 (Supardan and colleagues, 2019)."], "quench_ps": 13.8, "partly_crystallised": false, "density_g_cm3": 4.4, "optical_permittivity_zz": 3.601, "gap_ev": {"r2scan": 2.707, "hse06": 3.609, "dielectric_dependent_pbe0": 4.559, "dielectric_dependent_pbe0_with_vibrations": 4.449}, "cations": {"Ba": {"anions_around": 5.16, "median_bond_angstrom": 2.694}, "Ca": {"anions_around": 4.64, "median_bond_angstrom": 2.305}}, "largest_force_left_ev_angstrom": 0.046, "structure_from_learned_potential": {"lattice_angstrom": [[12.644, 0.0, 0.0], [0.0, 12.644, 0.0], [0.0, 0.0, 12.644]], "sites_fractional": [["Ca", 0.5202, 0.0926, 0.0512], ["Ba", 0.6099, 0.7328, 0.58], ["Ba", 0.3361, 0.6614, 0.4429], ["O", 0.314, 0.2881, 0.31], ["Ba", 0.8792, 0.2295, 0.6489], ["O", 0.1442, 0.8521, 0.3989], ["Ca", 0.8536, 0.403, 0.1063], ["Ba", 0.8226, 0.7048, 0.3295], ["O", 0.745, 0.6296, 0.7231], ["Ca", 0.1596, 0.7323, 0.2227], ["Ba", 0.6391, 0.9776, 0.7682], ["O", 0.3116, 0.2178, 0.8025], ["O", 0.3931, 0.8567, 0.4889], ["O", 0.1211, 0.1374, 0.9725], ["O", 0.9211, 0.767, 0.5826], ["Ba", 0.3194, 0.9408, 0.3005], ["O", 0.3056, 0.647, 0.874], ["Ca", 0.4667, 0.0149, 0.5365], ["Ba", 0.3161, 0.8327, 0.9925], ["O", 0.4381, 0.5312, 0.3166], ["Ca", 0.612, 0.5411, 0.3542], ["Ba", 0.8902, 0.5109, 0.8438], ["O", 0.2181, 0.3602, 0.0233], ["O", 0.0721, 0.1598, 0.6847], ["O", 0.9508, 0.3267, 0.9736], ["O", 0.5521, 0.7958, 0.7766], ["O", 0.0901, 0.0895, 0.2418], ["Ca", 0.4423, 0.1654, 0.2814], ["O", 0.6191, 0.7107, 0.2773], ["Ba", 0.5963, 0.3696, 0.9845], ["Ca", 0.8478, 0.8882, 0.1486], ["Ca", 0.1855, 0.5324, 0.9687], ["O", 0.6538, 0.9305, 0.55], ["Ca", 0.8586, 0.5987, 0.5795], ["O", 0.0227, 0.8474, 0.1805], ["O", 0.9015, 0.4275, 0.6299], ["Ca", 0.6992, 0.6062, 0.1145], ["O", 0.9571, 0.5693, 0.4156], ["Ba", 0.842, 0.4018, 0.4039], ["Ca", 0.993, 0.7311, 0.0351], ["O", 0.6716, 0.2515, 0.6584], ["O", 0.5409, 0.1085, 0.4088], ["O", 0.4575, 0.5713, 0.6068], ["Ca", 0.6369, 0.3255, 0.2341], ["Ba", 0.8471, 0.9598, 0.5416], ["O", 0.9463, 0.7007, 0.8646], ["Ca", 0.0737, 0.9977, 0.078], ["Ba", 0.3716, 0.7518, 0.7056], ["Ba", 0.3566, 0.4181, 0.1664], ["O", 0.8376, 0.1875, 0.4585], ["Ba", 0.5813, 0.6208, 0.8687], ["Ca", 0.0691, 0.7081, 0.4725], ["O", 0.1716, 0.6104, 0.3497], ["Ba", 0.124, 0.7188, 0.7845], ["O", 0.2501, 0.3534, 0.5813], ["O", 0.2783, 0.079, 0.4924], ["Ba", 0.157, 0.2114, 0.3862], ["Ca", 0.3466, 0.0387, 0.8003], ["O", 0.8331, 0.7184, 0.1229], ["O", 0.7495, 0.4931, 0.9849], ["O", 0.4785, 0.0721, 0.6972], ["O", 0.3252, 0.7791, 0.1899], ["Ca", 0.4658, 0.6694, 0.1978], ["Ba", 0.0569, 0.9978, 0.8109], ["O", 0.5272, 0.4102, 0.8038], ["O", 0.9869, 0.35, 0.2364], ["Ba", 0.8786, 0.1503, 0.2542], ["Ca", 0.0562, 0.5154, 0.2659], ["Ba", 0.8181, 0.1633, 0.9553], ["Ba", 0.1012, 0.2994, 0.8339], ["Ca", 0.0742, 0.2707, 0.0918], ["Ba", 0.6171, 0.9259, 0.3341], ["Ba", 0.6455, 0.4515, 0.6388], ["Ba", 0.3437, 0.4626, 0.749], ["O", 0.1903, 0.673, 0.5956], ["O", 0.7585, 0.2542, 0.1331], ["O", 0.736, 0.4781, 0.2358], ["Ca", 0.229, 0.9165, 0.5457], ["Ba", 0.4111, 0.3835, 0.4599], ["O", 0.5262, 0.5726, 0.065], ["O", 0.4935, 0.2617, 0.1389], ["Ca", 0.2882, 0.1935, 0.9762], ["O", 0.6182, 0.3564, 0.4108], ["O", 0.8351, 0.9302, 0.3225], ["O", 0.1164, 0.5013, 0.804], ["O", 0.8511, 0.966, 0.7498], ["Ba", 0.1035, 0.4812, 0.5919], ["Ca", 0.6598, 0.2005, 0.4917], ["O", 0.3755, 0.0359, 0.9716], ["O", 0.1245, 0.8579, 0.9672], ["O", 0.6158, 0.1551, 0.9124], ["Ca", 0.0218, 0.9435, 0.3204], ["O", 0.7189, 0.5886, 0.4808], ["O", 0.0973, 0.6025, 0.1085], ["Ca", 0.2422, 0.1875, 0.6369], ["Ca", 0.845, 0.7816, 0.7526], ["Ca", 0.5339, 0.2254, 0.769], ["O", 0.8974, 0.0362, 0.0759], ["O", 0.2361, 0.918, 0.7258], ["O", 0.485, 0.01, 0.2055]]}, "structure_after_r2scan": {"lattice_angstrom": [[12.887, 0.147, 0.163], [0.147, 12.327, 0.144], [0.163, 0.144, 12.442]], "sites_fractional": [["Ca", 0.5035, 0.092, 0.0671], ["Ba", 0.6079, 0.742, 0.5615], ["Ba", 0.3445, 0.6549, 0.4318], ["O", 0.2862, 0.3044, 0.3294], ["Ba", 0.8817, 0.2166, 0.6645], ["O", 0.16, 0.8407, 0.3862], ["Ca", 0.8401, 0.3949, 0.12], ["Ba", 0.8352, 0.6927, 0.3151], ["O", 0.7322, 0.682, 0.7166], ["Ca", 0.1623, 0.7168, 0.2205], ["Ba", 0.6385, 0.9969, 0.7573], ["O", 0.3248, 0.2091, 0.8173], ["O", 0.4111, 0.8503, 0.4989], ["O", 0.1212, 0.131, 0.9594], ["O", 0.957, 0.7659, 0.6019], ["Ba", 0.2992, 0.9468, 0.2261], ["O", 0.2904, 0.6307, 0.8715], ["Ca", 0.471, 0.0263, 0.5163], ["Ba", 0.3152, 0.8032, 0.9732], ["O", 0.4596, 0.5183, 0.3078], ["Ca", 0.6271, 0.5411, 0.3576], ["Ba", 0.8884, 0.4933, 0.8502], ["O", 0.2034, 0.3521, 0.0318], ["O", 0.0923, 0.1752, 0.6509], ["O", 0.9411, 0.3196, 0.9757], ["O", 0.4838, 0.8491, 0.8153], ["O", 0.1009, 0.0822, 0.2344], ["Ca", 0.3958, 0.1598, 0.3008], ["O", 0.6208, 0.7192, 0.2798], ["Ba", 0.5723, 0.3938, 0.0065], ["Ca", 0.8553, 0.8983, 0.1467], ["Ca", 0.1691, 0.5192, 0.9657], ["O", 0.6493, 0.9706, 0.5322], ["Ca", 0.8637, 0.6105, 0.5872], ["O", 0.0267, 0.8407, 0.1745], ["O", 0.8803, 0.4297, 0.6394], ["Ca", 0.7081, 0.618, 0.1029], ["O", 0.9682, 0.5695, 0.4229], ["Ba", 0.8433, 0.3994, 0.417], ["Ca", 0.994, 0.7284, 0.028], ["O", 0.6769, 0.2371, 0.6809], ["O", 0.5295, 0.1728, 0.4003], ["O", 0.477, 0.5902, 0.608], ["Ca", 0.6029, 0.2864, 0.2689], ["Ba", 0.8475, 0.9571, 0.534], ["O", 0.9475, 0.6832, 0.8632], ["Ca", 0.073, 0.9923, 0.0633], ["Ba", 0.3626, 0.7614, 0.689], ["Ba", 0.3214, 0.4301, 0.1866], ["O", 0.84, 0.1707, 0.4757], ["Ba", 0.5699, 0.6508, 0.8526], ["Ca", 0.0841, 0.6987, 0.4744], ["O", 0.1856, 0.5832, 0.3414], ["Ba", 0.1153, 0.704, 0.7695], ["O", 0.2764, 0.3492, 0.5986], ["O", 0.3, 0.0845, 0.4551], ["Ba", 0.1405, 0.2054, 0.403], ["Ca", 0.3803, 0.017, 0.8158], ["O", 0.8295, 0.7365, 0.0984], ["O", 0.7444, 0.4798, 0.9924], ["O", 0.4658, 0.0975, 0.6744], ["O", 0.3247, 0.7563, 0.1763], ["Ca", 0.4777, 0.6701, 0.1941], ["Ba", 0.0775, 0.9987, 0.7898], ["O", 0.5292, 0.4189, 0.8119], ["O", 0.9799, 0.3355, 0.2454], ["Ba", 0.8754, 0.1497, 0.2655], ["Ca", 0.0553, 0.4995, 0.2698], ["Ba", 0.7963, 0.1719, 0.9645], ["Ba", 0.1101, 0.2877, 0.8261], ["Ca", 0.062, 0.2546, 0.0922], ["Ba", 0.6193, 0.9197, 0.3249], ["Ba", 0.6556, 0.449, 0.6448], ["Ba", 0.3484, 0.472, 0.7473], ["O", 0.2056, 0.6456, 0.5896], ["O", 0.7358, 0.2491, 0.1562], ["O", 0.765, 0.5085, 0.2438], ["Ca", 0.2493, 0.9255, 0.5167], ["Ba", 0.4242, 0.3672, 0.4647], ["O", 0.5405, 0.6047, 0.0455], ["O", 0.4655, 0.2582, 0.152], ["Ca", 0.2825, 0.1887, 0.9873], ["O", 0.6435, 0.3664, 0.4363], ["O", 0.8456, 0.9293, 0.3235], ["O", 0.1089, 0.4915, 0.7964], ["O", 0.849, 0.9838, 0.7442], ["Ba", 0.1125, 0.4571, 0.5876], ["Ca", 0.6624, 0.1849, 0.5129], ["O", 0.3548, 0.0218, 0.012], ["O", 0.117, 0.8532, 0.9432], ["O", 0.5921, 0.1322, 0.9145], ["Ca", 0.0315, 0.9361, 0.3151], ["O", 0.7314, 0.6046, 0.481], ["O", 0.0898, 0.5933, 0.1115], ["Ca", 0.2791, 0.1708, 0.6434], ["Ca", 0.8578, 0.7943, 0.7625], ["Ca", 0.5201, 0.234, 0.7807], ["O", 0.9038, 0.0523, 0.078], ["O", 0.2537, 0.9486, 0.702], ["O", 0.4778, 0.0073, 0.2279]]}, "run_times": ["r²SCAN and HSE06 on the channel's crystal in our DFT code (4 atoms): 11 s on 16 vCPUs (Intel Xeon).", "melt and quench of the insulator on the channel with PET-MAD, 10 runs (281 atoms): 590 to 2,289 s each on 16 vCPUs (AMD EPYC, Intel Xeon).", "r²SCAN relaxation of the stack in our DFT code, 10 runs (371 atoms): 544 to 1,800 s each on 16 vCPUs (AMD EPYC, Intel Xeon).", "melt, quench and vibrations of the glass with PET-MAD, on its energy's gradient, 6 runs (100 atoms): 3,034 to 3,297 s each on 4 vCPUs (AMD EPYC).", "r²SCAN relaxation of the glass in our DFT code, 6 runs (100 atoms): 319 to 1,118 s each on 16 vCPUs (AMD EPYC, Intel Xeon).", "levels of the glass in our DFT code, once with HSE06 and twice with dielectric-dependent PBE0, 6 runs (100 atoms): 306 to 804 s each on 16 vCPUs (AMD EPYC, Intel Xeon)."]}